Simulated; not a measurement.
{"formula": "C9H6Cd2Cl3N7", "space_group": "P2_1", "property": "spin–orbit splittings at the band edges", "method": {"name": "r²SCAN with spin–orbit coupling", "program": "dft", "known_error": "In our tests on 11 semiconductors with no atom heavier than tellurium, r²SCAN's split-off energies were typically 5% under the measured ones (in Carrier and Wei, arXiv:cond-mat/0403409), while its gaps are usually too narrow, and its spin splittings have had only one test against measurement (Sakano et al., arXiv:1205.3005)."}, "notes": ["The bands, and so the gap, were made self-consistent with spin–orbit coupling, with no atom moved.", "Coordinates of k are in the reciprocal axes of the conventional cell.", "The remaining notes are on the crystal's structure and ground state.", "The gap in r²SCAN+rVV10 is typically 20 to 30% too narrow, by our tests."], "structure": {"cell": {"a": 6.85, "b": 7.295, "c": 14.095, "beta": 92.19}, "sites": [["Cd", "2a", 0.1587, 0, 0.0759], ["Cd", "2a", 0.306, 0.2577, 0.8439], ["C", "2a", 0.0241, 0.2612, 0.6459], ["C", "2a", 0.128, 0.328, 0.3662], ["C", "2a", 0.1826, 0.3536, 0.2737], ["C", "2a", 0.2709, 0.3044, 0.4379], ["C", "2a", 0.3202, 0.2393, 0.6107], ["C", "2a", 0.3794, 0.3537, 0.2521], ["C", "2a", 0.4345, 0.365, 0.1536], ["C", "2a", 0.4689, 0.3062, 0.4177], ["C", "2a", 0.4782, 0.83, 0.6754], ["N", "2a", 0.0198, 0.2929, 0.5541], ["N", "2a", 0.2058, 0.2264, 0.6839], ["N", "2a", 0.2115, 0.2785, 0.532], ["N", "2a", 0.3443, 0.2734, 0.0825], ["N", "2a", 0.4138, 0.9217, 0.9718], ["N", "2a", 0.4149, 0.9593, 0.8792], ["N", "2a", 0.4426, 0.3121, 0.0054], ["H", "2a", -0.0239, 0.326, 0.384], ["H", "2a", 0.105, 0.7654, 0.3125], ["H", "2a", 0.0722, 0.3736, 0.2177], ["H", "2a", 0.3259, 0.8252, 0.6932], ["H", "2a", 0.4182, 0.7883, 0.527], ["H", "2a", 0.4765, 0.2231, 0.6135], ["Cl", "2a", 0.0185, 0.6484, 0.0765], ["Cl", "2a", 0.1496, 0.5797, 0.837], ["Cl", "2a", 0.3708, 0.881, 0.2195]], "relaxed_in": "r²SCAN+rVV10", "starting_structure": "a measured one from the Crystallography Open Database"}, "values": {"r²SCAN_gap_without_the_coupling_eV": 3.52, "r²SCAN_gap_with_the_coupling_eV": 3.52, "valence_top_at": "near k = (0.04, 0, 0.04)", "conduction_bottom_at": "zone-boundary point k = (0.5, 0, 0)", "valence_spin_splitting_meV": 1, "valence_spin_splitting_coefficient_α_eV_Å": "under 0.05", "conduction_spin_splitting_meV": 0, "conduction_spin_splitting_coefficient_α_eV_Å": "under 0.05"}, "ground_state": {"method": "r²SCAN+rVV10", "program": "dft", "energy_above_hull_meV_per_atom": 222, "magnetic_order": "none"}, "notes_on_the_results": {"notes": ["Without the coupling, neither edge is a threefold level that lies clear of the other bands, so no split-off energy is given.", "Spins at the valence edge: the band's two branches lie within 1 meV of each other. Near Γ they have no splitting that is linear in k, or one with a coefficient under 0.05 eV Å. The fit gives about 0.019, which is too small to be resolved here.", "Spins at the conduction edge: the band's two branches lie within 1 meV of each other. Near the zone-boundary point k = (0.5, 0, 0) they have no splitting that is linear in k, or one with a coefficient under 0.05 eV Å. The fit gives about 0.005, which is too small to be resolved here."]}, "run_times": {"this_property": ["r²SCAN single point, 2 runs (54 atoms): 13 s (18 k-points) and 31 s (75 k-points) on 16 vCPUs (AMD EPYC).", "r²SCAN single point with band energies, 3 runs (54 atoms, 18 k-points): from 19 s (bands at 11 k-points) to 42 s (bands at 43 k-points) on 16 vCPUs (AMD EPYC), summing to 85 s.", "r²SCAN+SOC single point with band energies (54 atoms, 18 k-points, with a search for the band edges over many further k-points): 4.6 min on 16 vCPUs (AMD EPYC).", "Together these used 1.8 vCPU-hours."]}}